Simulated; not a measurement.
{"formula": "AgMo6Te6", "space_group": "C2/m", "property": "plasma frequency and Fermi velocity", "method": {"name": "r²SCAN+rVV10", "program": "The DFT code and BoltzTraP2 26.3.1", "known_error": "In our tests on 28 metals, its plasma frequencies missed the measured ones by 13% in the median and were mostly too high, most of all in the magnets Fe and FeSn, at 1.7 and 2.6 times the measured."}, "notes": ["BoltzTraP2 interpolated the bands from 482 irreducible k-points. The sums over the Fermi surface are at 300 K, without spin–orbit coupling. The plasma frequency is Drude's, unscreened. All electrons are taken to have one mean free path λ, which isn't calculated. Correlations that make electrons heavier are left out."], "structure": {"cell": {"a": 17.676, "b": 4.57, "c": 9.269, "beta": 119.44}, "sites": [["Ag", "2a", 0, 0, 0], ["Mo", "4i", 0.1532, 0, 0.3784], ["Mo", "4i", 0.2841, 0, 0.6861], ["Mo", "4i", 0.3143, 0, 0.4341], ["Te", "4i", 0.1148, 0, 0.6389], ["Te", "4i", 0.1822, 0, 0.1006], ["Te", "4i", 0.46, 0, 0.7498]], "relaxed_in": "r²SCAN+rVV10", "starting_structure": "a measured one from the Crystallography Open Database"}, "values": {"plasma_frequency_eV": 1.39, "rms_fermi_velocity_1e5_m_per_s": 2.5, "resistivity_times_mean_free_path_1e-16_ohm_m2": 69.6, "lowest_plasma_frequency_eV": 0.69, "highest_plasma_frequency_eV": 1.68, "resistivity_times_mean_free_path_along_best_axis_1e-16_ohm_m2": 46.4, "resistivity_times_mean_free_path_along_worst_axis_1e-16_ohm_m2": 234}, "ground_state": {"method": "r²SCAN+rVV10", "program": "dft", "energy_above_hull_meV_per_atom": 0, "magnetic_order": "none"}, "notes_on_the_results": {"notes": ["The plasma frequency is 1.68 eV along b, 1.59 at 7° from a and 0.69 at 7° from the normal to the ab plane, with a root mean square of 1.39.", "The resistivity times λ is 46.4 × 10⁻¹⁶ Ω m² at 4° from a, 57.7 along b and 234 at 4° from the normal to the ab plane, with a harmonic mean of 69.6."]}, "run_times": {"this_property": ["r²SCAN+rVV10 single point with band energies, 5 runs (13 atoms, 135 k-points): from 13 s (bands at 64 k-points) to 39 s (bands at 482 k-points) on 16 vCPUs, summing to 2.4 min.", "BoltzTraP2, band interpolation and Boltzmann transport, 3 runs (13 atoms, 3 bands): from 3 s (205 irreducible k-points) to 4 s (64 irreducible k-points) on 4 vCPUs, summing to 10 s.", "Together these used 38 vCPU-minutes."]}}